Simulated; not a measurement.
{"formula": "Sr2MnUO6", "space_group": "P2_1/c", "property": "lattice thermal conductivity", "of": {"temperature_K": 300}, "method": {"name": "the phonons' Boltzmann equation with three-phonon, four-phonon and isotope scattering but none by spins, and wave-like tunnelling between branches, on forces from r²SCAN+U", "program": "The DFT code, phono3py 4.13 and FourPhonon 1.3, with our own scripts for the force constants", "known_error": "In our test of r²SCAN near 300 K on 44 crystals that are bonded in three dimensions, it lay typically 13% above single crystals' measured values and 50% above polycrystals', and one in ten was off by a factor of 2. None of those was a metal or a magnet, or held hydrogen."}, "notes": ["The crystal is taken as perfectly ordered, and any mixing of its elements on one kind of site, as in a solid solution, would usually lower the conductivity, and greatly if their masses differ widely.", "The conductivity is a mean over directions, for the perfect lattice as it is at 0 K, whether or not that survives to this temperature.", "The force constants were fitted to the forces in 66 randomly displaced supercells, with Born charges found by perturbation theory with PBEsol+U, on the crystal as relaxed in that, with a U of 3.9 eV on Mn.", "The forces are those of the ferromagnetic state that was calculated, at 0 K. Heat that the spins carry is left out, and so is their scattering of phonons. That scattering would lower the lattice's part, above all where the spins are disordered. In our test at 300 K, MnF₂, MnO and MnTe, and NiO and Fe₂O₃ with a U, came out at 0.7 to 1.4 times their measured conductivities, but Cr₂O₃ at 3.4 times.", "The strongest bonds set the cubic forces' share, which says little of a loosely held atom.", "The carriers' medians are weighted by the heat that each mode carries, and that of the free path needn't be the product of the other two. These medians follow whichever modes still carry the heat, so more scattering can raise them.", "Branches are counted from the lowest at each wavevector.", "The phonons' mesh has 315 wavevectors, and a listed mode's share of the heat is that of all its equivalent wavevectors together. The modes nearest Γ also stand for the longer waves that the mesh misses, so their shares, and those of the lowest frequencies, depend on the mesh.", "Tunnelling between branches is in the conductivity, and is left out of the shares of the heat and of the medians.", "The heat capacity and the diffusivity too are the vibrations' alone.", "Wavevectors q are in the reciprocal axes of the conventional cell.", "The vibrations are calculated without spin–orbit coupling, which can shift them with such heavy atoms.", "The remaining notes are on the crystal's structure and ground state.", "In our tests on oxides of divalent Mn or Ni, the gap in r²SCAN with a U was mostly too narrow, by up to 1.8 eV.", "r²SCAN+U can choose the wrong magnetic order, or give one to a crystal that really has none."], "caution": "The crystal's structure or ground state is in some doubt; see the notes after the results.", "structure": {"cell": {"a": 5.836, "b": 5.918, "c": 10.095, "beta": 125.06}, "sites": [["Sr", "4e", 0.239, 0.0408, 0.7485], ["Mn", "2a", 0, 0, 0], ["U", "2d", 0.5, 0, 0.5], ["O", "4e", 0.1719, 0.2031, 0.4578], ["O", "4e", 0.2507, 0.7158, 0.4531], ["O", "4e", 0.3401, 0.0266, 0.2552]], "relaxed_in": "r²SCAN+U (U = 1.7 eV on Mn and 1 eV on uranium)", "starting_structure": "a calculated one from the Materials Project"}, "values": {"conductivity_W_per_m_K": 3.0, "conductivity_by_axis_W_per_m_K": {"a": 3.0, "b": 2.8, "c": 3.1}, "principal_conductivities_W_per_m_K": [2.8, 3.0, 3.2], "isotopically_pure_conductivity_W_per_m_K": 3.0, "conductivity_in_100_nm_grains_W_per_m_K": 2.3, "conductivity_by_axis_within_one_100_nm_grain_W_per_m_K": {"a": 2.3, "b": 2.1, "c": 2.3}, "frequency_below_which_heat_is_carried_in_100_nm_grains_cm-1": {"50%": 60, "90%": 449}, "percent_of_heat_by_the_lowest_three_branches_in_100_nm_grains": 60, "lattice_thermal_diffusivity_mm2_per_s": 1.2, "isochoric_heat_capacity_MJ_per_m3_K": 2.45, "heat_carriers": {"median_free_path_nm": 29, "median_speed_km_per_s": 2.6, "median_lifetime_ps": 8.7, "percent_of_heat_capacity_that_carries_half_the_heat": 0.61}, "frequency_below_which_heat_is_carried_cm-1": {"50%": 52, "90%": 367}, "percent_of_heat_by_frequency_cm-1": {"0 to 50": 49, "50 to 100": 30, "100 to 150": 6, "150 to 200": 2, "200 to 250": 1, "250 to 300": 1, "300 to 350": 1, "350 to 400": 1, "400 to 450": 2, "450 to 500": 3, "over 500": 4}, "percent_of_heat_by_branch": {"1": 18, "2": 26, "3": 26, "4": 4, "5": 3, "6": 1, "7 to 60": 22}, "modes_that_carry_the_most_heat": [{"branch": 3, "at": "q = (1/9, 0, 0)", "equivalent_wavevectors": 2, "frequency_cm-1": 42, "speed_km_per_s": 5.2, "lifetime_ps": 26, "percent_of_heat": 4.5}, {"branch": 3, "at": "q = (1/9, 0, −1/5)", "equivalent_wavevectors": 2, "frequency_cm-1": 39, "speed_km_per_s": 5.2, "lifetime_ps": 23, "percent_of_heat": 3.6}, {"branch": 3, "at": "q = (0, 1/7, 1/5)", "equivalent_wavevectors": 4, "frequency_cm-1": 60, "speed_km_per_s": 4.9, "lifetime_ps": 11, "percent_of_heat": 3.0}, {"branch": 3, "at": "q = (0, 1/7, 0)", "equivalent_wavevectors": 2, "frequency_cm-1": 41, "speed_km_per_s": 4.8, "lifetime_ps": 17, "percent_of_heat": 2.9}, {"branch": 2, "at": "q = (0, 0, 1/5)", "equivalent_wavevectors": 2, "frequency_cm-1": 25, "speed_km_per_s": 3.0, "lifetime_ps": 45, "percent_of_heat": 2.6}, {"branch": 3, "at": "q = (0, 0, 1/5)", "equivalent_wavevectors": 2, "frequency_cm-1": 41, "speed_km_per_s": 4.9, "lifetime_ps": 16, "percent_of_heat": 2.5}, {"branch": 2, "at": "q = (0, 1/7, 0)", "equivalent_wavevectors": 2, "frequency_cm-1": 25, "speed_km_per_s": 3.0, "lifetime_ps": 36, "percent_of_heat": 2.4}, {"branch": 2, "at": "q = (1/9, 1/7, 0)", "equivalent_wavevectors": 4, "frequency_cm-1": 31, "speed_km_per_s": 2.7, "lifetime_ps": 28, "percent_of_heat": 2.3}], "heat_capacity_weighted_anharmonic_linewidth_percent_of_frequency": 3.4, "cubic_forces_at_classical_thermal_displacements_percent_of_harmonic": 15, "four_phonon_percent_of_heat_carrying_phonons_scattering": 8, "tunnelling_percent_of_conductivity": 14}, "ground_state": {"method": "r²SCAN+U", "program": "dft", "energy_above_hull_meV_per_atom": 14, "magnetic_order": "ferromagnetic", "kind_of_order_is_decided_in_this_method": false}, "notes_on_the_results": {"notes": ["The direction of the lowest principal value lies along b.", "The conductivity would be 8% higher without four-phonon scattering, and unchanged in the relaxation-time approximation.", "Our own correction for the longest sound waves, which phono3py's mesh samples poorly, gives 15% of the conductivity.", "The grains' walls are taken to scatter every phonon. The conductivity in grains includes 0.42 W/(m K) of tunnelling, which was calculated again with the walls' scattering added to the modes' widths. The values by axis within one grain include tunnelling.", "Tunnelling isn't calculated again for the mean values without four-phonon scattering and with one isotope of each element, but is held at 0.42 W/(m K).", "By the fitted force constants, the lowest optical mode at Γ is 72 cm⁻¹, with 48% of its kinetic energy on U, 37% on Sr and 14% on O; and the lowest mode of the waves that double the cell, at q = (0, 0, 1/2), is 54 cm⁻¹, moving the atoms mostly along a, with 46% of its kinetic energy on U, 31% on Sr and 16% on O. A mode can be low because its atoms are heavy, so these shares needn't show which atom is held most loosely.", "A separate calculation of its harmonic spectrum, by frozen waves, found no imaginary mode at its own wavevectors.", "The remaining notes are on the crystal's structure and ground state.", "The magnetic order is undecided, since the lowest states are too close to rank with confidence."]}, "run_times": {"this_property": ["Drawing of randomly displaced supercells: 2 s on 4 vCPUs (AMD EPYC).", "r²SCAN+U single point, 74 runs (spin-polarised): from 31 s (60 atoms, 6 k-points) to 11 min (100 atoms, 9 k-points) on 16 vCPUs, summing to 3.2 h.", "PBEsol+U single point (20 atoms, 36 k-points, spin-polarised): 35 s on 4 vCPUs (Intel Xeon).", "PBEsol+U single point (20 atoms, 150 k-points, spin-polarised): 44 s on 16 vCPUs (Intel Xeon).", "PBEsol+U relaxation (20 atoms, 36 k-points, spin-polarised, 6 steps): 65 s on 16 vCPUs (Intel Xeon).", "PBEsol+U single point with band energies, 3 runs (20 atoms, 150 k-points, spin-polarised): from 16 s (bands at 41 k-points) to 74 s (bands at 99 k-points) on 16 vCPUs, summing to 2.2 min.", "PBEsol+U DFPT permittivity and Born charges with their ground state (20 atoms, 90 k-points, 360-point k-mesh for the field's response in a reduced basis, spin-polarised): 8.4 min on 16 vCPUs (Intel Xeon).", "phono3py and FourPhonon, phonon Boltzmann transport with three-phonon scattering and randomly sampled four-phonon processes, after a fit of force constants to given forces (20 atoms, 315 three-phonon q-points): 6.7 min on 16 vCPUs (AMD EPYC).", "Together these used 56 vCPU-hours."]}}